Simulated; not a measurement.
{"material": "amorphous SiO₂/largely crystalline HfO₂ with an oxide layer of 75% Ce and 25% Nb", "family": "dipole layers between amorphous silica and largely crystalline hafnia", "design": {"dopant": "Nb", "codopant": "Ce", "share": 75}, "added_cations_1e14_per_cm2": {"Ce": 5.44, "Nb": 1.81}, "method": "Learned potentials made this structure. NEP89 quenched the two films, and PET-MAD relaxed them, and then, with every mass set to 25 u, melted the middle of the stack at 5000 K, held it at 3200 K for 4.5 ps, cooled it to 1400 K in 9 ps and then to 100 K, and relaxed it. r²SCAN at 500 eV (PAW, Γ point, dipole correction) then relaxed it for up to 12 steps, towards 0.12 eV/Å. Atoms tagged 0 stayed where the potentials put them, and those tagged 2 moved as one body. The undoped stacks' and crystalline oxides' values were calculated beforehand in the DFT code, with the same PAW files. A threshold shift is the vacuum step of a blank, which is the same stack with a layer of HfO₂, less this stack's.", "check_against_measurements": "This method missed its check: for six elements, differences between mean shifts were 0.32 V off, where 0.25 was allowed and predicting no change gives 0.44. That supports a large change's direction, and not its size. The other quantities are unchecked. No measured shift was compared for Ce. No measured shift was compared for Nb.", "limits": "There is no silicon channel, gate metal or fixed charge, and the layer was put at the interface by hand. The potentials have no explicit long-range electrostatics. PET-MAD's energies favour large dipoles more than r²SCAN's do, so it probably exaggerates differences between layers. The slab's free faces can set its gap. The melt's height is fixed by an assumed volume for each oxide, which the added thickness mostly repeats.", "note": "This is one small glass. Its step scatters from glass to glass by 0.6 to 1.2 V, depending on the layer, so only the mean of many is a prediction. A state's shares are as the DFT code divides it among the atoms, and another division would give other shares.", "zero_of_the_shifts": "The blank only adds HfO₂ to HfO₂, which should shift nothing, yet its vacuum step lies 0.26 ± 0.05 V from that of the stack with no layer, for an unknown cause. So the zero of these shifts is unsure by about that much, and those from the blank were mostly more negative than the measured ones.", "threshold_shift_of_all_cells_V": {"mean": -0.548, "standard_error": 0.058, "cells": 121, "mean_from_the_stack_with_no_layer": -0.285}, "r2SCAN": {"vacuum_step_hafnia_less_silica_eV": -1.205, "slab_gap_eV": 0.869, "highest_filled_state_shares": {"Si": 0.0, "O": 0.93, "Hf": 0.06, "Ce": 0.0, "Nb": 0.0}, "lowest_empty_state_shares": {"Si": 0.0, "O": 0.04, "Hf": 0.0, "Ce": 0.95, "Nb": 0.0}, "threshold_shift_V": -0.727, "largest_force_left_eV_per_angstrom": 0.114, "dopants": {"Ce": {"effective_coordination_number": 4.81, "oxygen_bond_angstrom": 2.215, "share_of_its_oxygens_on_Si": 0.4, "share_of_its_oxygens_on_Hf": 0.48}, "Nb": {"effective_coordination_number": 5.25, "oxygen_bond_angstrom": 1.955, "share_of_its_oxygens_on_Si": 0.18, "share_of_its_oxygens_on_Hf": 0.55}}, "Si_O_Si_bridges": 42, "oxygens_on_one_Si": 12, "O_O_bonds": 0}, "structure_from_the_learned_potentials": {"cell_angstrom": [10.5, 10.5, 30.0], "elements": "Si O O O O Si Si O O O Si O Si O O Si Si O Si Si O O O O O O O Si O O Si O O O O O O O Si O Si Si O O Si O Si O O O O Si O O O O Si O O O Si O O Si O O Si O O Si Si Si O Hf Hf O O O O O O O O Hf O Hf O O O O O Hf O Hf O Hf O O O O O Hf Hf O O Hf Hf O O O O O Hf Hf O O O O Hf Hf O O O O Hf Hf O O O O Hf Hf O O Hf Hf O Hf Hf O O O Hf O O Ce O Ce Nb O Ce O Ce O O O O Ce O O O O O O O O Ce Nb O", "tags": "0000010110110111001010101011001011000011011001010110110111100001101001002212221211111122212121211221211122121112221111221221121112222221122122111111111111111111111111111", "positions_angstrom": [[2.89, 8.423, 6.072], [7.888, 6.806, 6.42], [8.286, 2.009, 7.398], [9.665, 8.575, 5.924], [4.387, 8.602, 5.496], [9.341, 0.501, 12.688], [6.776, 9.222, 8.953], [4.197, 3.239, 10.171], [10.345, 6.482, 10.661], [8.072, 8.752, 8.089], [3.041, 8.5, 11.471], [7.684, 5.991, 14.055], [1.938, 3.24, 7.139], [6.939, 10.34, 10.073], [8.762, 6.026, 17.031], [9.391, 5.263, 10.167], [1.843, 8.073, 8.613], [3.144, 2.26, 6.659], [8.604, 5.082, 13.03], [1.388, 6.0, 6.614], [6.438, 2.17, 10.78], [4.971, 0.527, 5.907], [4.53, 8.618, 10.938], [1.742, 9.541, 5.715], [8.271, 5.171, 11.41], [8.966, 5.626, 8.608], [5.244, 3.938, 17.541], [8.878, 2.527, 14.763], [0.643, 9.047, 8.072], [0.4, 2.81, 6.835], [0.077, 2.199, 10.285], [2.182, 4.626, 6.376], [5.006, 6.081, 11.076], [3.661, 8.796, 18.822], [7.006, 9.18, 5.662], [5.868, 2.868, 6.351], [1.496, 6.551, 8.145], [10.315, 5.756, 6.316], [3.649, 5.613, 11.827], [6.593, 7.807, 9.789], [8.16, 8.385, 6.495], [6.574, 0.695, 11.424], [7.722, 0.56, 12.538], [10.125, 0.452, 6.444], [8.85, 5.644, 6.985], [1.641, 2.333, 10.827], [0.329, 9.528, 6.534], [2.035, 8.287, 10.199], [4.987, 1.571, 8.41], [9.886, 1.357, 11.442], [4.055, 4.65, 13.015], [9.874, 1.693, 7.416], [2.519, 9.61, 12.462], [6.486, 7.82, 12.514], [2.157, 7.042, 5.636], [9.994, 3.718, 10.103], [5.744, 7.537, 11.11], [2.508, 4.912, 10.922], [8.495, 3.527, 13.518], [5.635, 9.435, 7.826], [4.702, 1.822, 6.818], [6.578, 3.609, 8.712], [3.113, 8.473, 7.689], [4.316, 3.83, 14.396], [2.903, 7.033, 12.329], [1.97, 3.516, 8.724], [2.605, 3.471, 10.188], [10.328, 1.296, 8.901], [8.047, 4.34, 6.521], [5.553, 2.645, 9.529], [7.188, 3.207, 7.243], [5.518, 9.542, 6.213], [3.48, 1.989, 22.676], [10.479, 0.519, 24.069], [2.241, 7.012, 19.292], [6.975, 1.989, 22.68], [5.224, 4.476, 24.446], [5.23, 6.918, 24.497], [5.379, 8.626, 20.811], [5.231, 9.726, 24.442], [8.812, 0.552, 20.661], [9.455, 3.553, 15.904], [8.674, 8.54, 20.79], [3.545, 9.967, 20.392], [5.867, 4.006, 14.836], [8.602, 7.266, 19.184], [10.476, 4.517, 22.489], [10.474, 7.24, 22.683], [10.485, 9.768, 22.485], [8.243, 8.572, 15.489], [1.732, 9.723, 24.44], [5.169, 7.441, 18.998], [3.477, 4.518, 22.49], [3.288, 4.335, 17.434], [10.477, 1.992, 22.683], [7.1, 4.589, 20.382], [4.012, 6.416, 20.092], [3.478, 7.238, 22.686], [8.725, 4.476, 24.444], [6.776, 6.13, 19.039], [6.982, 7.236, 22.677], [0.212, 4.994, 20.47], [8.823, 2.088, 19.33], [1.685, 8.734, 20.634], [1.732, 1.665, 24.492], [3.48, 0.519, 24.067], [5.523, 2.268, 18.796], [8.724, 6.921, 24.504], [7.667, 1.816, 15.592], [8.801, 5.832, 20.594], [6.956, 8.726, 18.668], [3.484, 9.763, 22.485], [6.978, 5.77, 24.073], [8.726, 3.106, 22.971], [1.15, 5.886, 16.152], [5.185, 0.622, 20.127], [1.544, 3.094, 17.167], [8.635, 3.282, 20.91], [6.977, 0.521, 24.071], [8.727, 8.356, 22.968], [5.785, 6.939, 15.666], [1.725, 4.473, 24.445], [8.732, 9.729, 24.436], [1.675, 8.096, 17.332], [0.063, 4.676, 17.195], [1.727, 8.354, 22.968], [1.873, 4.945, 18.766], [1.99, 0.697, 20.021], [3.415, 4.684, 15.457], [5.225, 1.67, 24.499], [5.227, 3.108, 22.971], [5.231, 8.354, 22.97], [1.721, 6.915, 24.498], [6.978, 9.766, 22.488], [10.473, 5.769, 24.074], [6.997, 9.978, 20.315], [1.528, 6.249, 20.98], [1.728, 3.107, 22.969], [3.475, 5.768, 24.076], [5.263, 0.991, 17.08], [8.726, 1.669, 24.498], [6.979, 4.514, 22.489], [0.012, 9.945, 20.159], [5.573, 3.303, 20.616], [3.771, 6.419, 17.582], [2.95, 7.223, 15.635], [7.264, 0.926, 18.704], [6.888, 0.026, 16.512], [6.848, 7.822, 14.459], [9.719, 1.284, 14.088], [6.997, 4.817, 16.368], [7.408, 3.463, 18.637], [4.009, 0.172, 13.884], [3.447, 2.59, 18.755], [5.998, 9.588, 14.67], [5.191, 0.367, 12.163], [0.923, 7.962, 14.614], [10.333, 7.895, 16.476], [10.071, 5.746, 13.268], [3.468, 9.145, 15.225], [9.799, 9.456, 12.632], [3.883, 2.286, 14.288], [9.804, 8.947, 18.538], [1.408, 3.216, 20.776], [10.218, 3.577, 18.9], [10.474, 6.419, 18.743], [0.308, 7.563, 12.496], [1.554, 2.406, 19.079], [0.016, 1.093, 18.771]]}, "structure_after_r2SCAN": {"cell_angstrom": [10.5, 10.5, 30.0], "elements": "Si O O O O Si Si O O O Si O Si O O Si Si O Si Si O O O O O O O Si O O Si O O O O O O O Si O Si Si O O Si O Si O O O O Si O O O O Si O O O Si O O Si O O Si O O Si Si Si O Hf Hf O O O O O O O O Hf O Hf O O O O O Hf O Hf O Hf O O O O O Hf Hf O O Hf Hf O O O O O Hf Hf O O O O Hf Hf O O O O Hf Hf O O O O Hf Hf O O Hf Hf O Hf Hf O O O Hf O O Ce O Ce Nb O Ce O Ce O O O O Ce O O O O O O O O Ce Nb O", "tags": "0000010110110111001010101011001011000011011001010110110111100001101001002212221211111122212121211221211122121112221111221221121112222221122122111111111111111111111111111", "positions_angstrom": [[2.89, 8.423, 6.072], [7.888, 6.806, 6.42], [8.286, 2.009, 7.398], [9.665, 8.575, 5.924], [4.387, 8.602, 5.496], [9.253, 0.41, 12.628], [6.776, 9.222, 8.953], [4.167, 3.26, 10.155], [10.317, 6.354, 10.639], [8.072, 8.752, 8.089], [2.972, 8.49, 11.44], [7.415, 5.756, 13.915], [1.938, 3.24, 7.139], [6.883, 10.321, 10.09], [8.406, 5.842, 16.851], [9.332, 5.17, 10.132], [1.843, 8.073, 8.613], [3.144, 2.26, 6.659], [8.426, 4.92, 12.92], [1.388, 6.0, 6.614], [6.353, 2.145, 10.808], [4.971, 0.527, 5.907], [4.424, 8.618, 10.812], [1.742, 9.541, 5.715], [8.147, 5.089, 11.299], [8.966, 5.626, 8.608], [4.827, 3.599, 17.315], [8.578, 2.332, 14.599], [0.643, 9.047, 8.072], [0.4, 2.81, 6.835], [0.048, 2.142, 10.292], [2.182, 4.626, 6.376], [4.791, 6.064, 10.755], [3.278, 8.425, 18.55], [7.006, 9.18, 5.662], [5.868, 2.868, 6.351], [1.496, 6.551, 8.145], [10.315, 5.756, 6.316], [3.569, 5.599, 11.704], [6.563, 7.785, 9.735], [8.16, 8.385, 6.495], [6.462, 0.658, 11.435], [7.636, 0.499, 12.519], [10.125, 0.452, 6.444], [8.85, 5.644, 6.985], [1.616, 2.252, 10.804], [0.329, 9.528, 6.534], [1.931, 8.263, 10.208], [4.987, 1.571, 8.41], [9.833, 1.282, 11.416], [4.164, 4.738, 12.896], [9.874, 1.693, 7.416], [2.449, 9.564, 12.462], [6.226, 7.604, 12.41], [2.157, 7.042, 5.636], [9.957, 3.651, 10.103], [5.583, 7.477, 10.94], [2.364, 4.819, 10.979], [8.302, 3.345, 13.333], [5.635, 9.435, 7.826], [4.702, 1.822, 6.818], [6.578, 3.609, 8.712], [3.113, 8.473, 7.689], [4.144, 3.715, 14.161], [2.868, 7.008, 12.281], [1.97, 3.516, 8.724], [2.565, 3.413, 10.191], [10.328, 1.296, 8.901], [8.047, 4.34, 6.521], [5.532, 2.653, 9.526], [7.188, 3.207, 7.243], [5.518, 9.542, 6.213], [3.053, 1.577, 22.381], [10.052, 0.106, 23.774], [1.87, 6.633, 19.079], [6.548, 1.576, 22.386], [4.798, 4.064, 24.151], [4.804, 6.505, 24.202], [4.979, 8.254, 20.524], [4.804, 9.313, 24.147], [8.413, 0.186, 20.356], [8.964, 3.388, 15.791], [8.271, 8.172, 20.493], [3.126, 9.597, 20.115], [5.667, 3.716, 14.726], [8.204, 6.883, 18.885], [10.05, 4.104, 22.194], [10.047, 6.828, 22.389], [10.058, 9.355, 22.19], [8.002, 8.307, 15.293], [1.305, 9.31, 24.145], [4.78, 7.084, 18.723], [3.05, 4.105, 22.195], [2.879, 3.992, 17.141], [10.051, 1.579, 22.388], [6.681, 4.209, 20.105], [3.657, 6.037, 19.843], [3.051, 6.825, 22.391], [8.299, 4.064, 24.15], [6.376, 5.729, 18.698], [6.555, 6.824, 22.383], [-0.184, 4.62, 20.224], [8.427, 1.731, 19.035], [1.267, 8.341, 20.343], [1.305, 1.252, 24.197], [3.054, 0.106, 23.772], [5.086, 1.879, 18.489], [8.297, 6.508, 24.209], [7.404, 1.483, 15.341], [8.382, 5.446, 20.285], [6.567, 8.361, 18.393], [3.057, 9.35, 22.19], [6.551, 5.358, 23.778], [8.299, 2.694, 22.676], [0.845, 5.598, 15.924], [4.753, 0.233, 19.796], [1.131, 2.799, 16.852], [8.202, 2.897, 20.614], [6.55, 0.108, 23.777], [8.3, 7.944, 22.674], [5.488, 6.686, 15.548], [1.298, 4.06, 24.15], [8.305, 9.317, 24.142], [1.349, 7.785, 17.148], [-0.266, 4.435, 16.992], [1.3, 7.941, 22.674], [1.498, 4.576, 18.512], [1.57, 0.308, 19.713], [3.144, 4.469, 15.198], [4.799, 1.257, 24.204], [4.8, 2.696, 22.676], [4.804, 7.942, 22.675], [1.295, 6.503, 24.203], [6.551, 9.354, 22.193], [10.046, 5.356, 23.779], [6.589, 9.602, 20.049], [1.151, 5.844, 20.748], [1.302, 2.694, 22.674], [3.048, 5.356, 23.781], [4.953, 0.697, 16.651], [8.299, 1.257, 24.203], [6.552, 4.102, 22.195], [-0.394, 9.579, 19.885], [5.169, 2.902, 20.286], [3.419, 6.056, 17.351], [2.714, 7.001, 15.451], [6.84, 0.572, 18.447], [6.667, -0.315, 16.309], [6.585, 7.504, 14.316], [9.621, 1.196, 14.032], [6.655, 4.524, 16.35], [7.025, 3.114, 18.319], [3.875, 0.08, 13.92], [3.024, 2.177, 18.396], [5.769, 9.301, 14.522], [5.096, 0.29, 12.183], [0.791, 7.789, 14.448], [10.041, 7.621, 16.253], [9.837, 5.661, 13.229], [3.276, 8.944, 15.161], [9.689, 9.366, 12.562], [3.607, 2.228, 13.898], [9.385, 8.597, 18.234], [1.001, 2.81, 20.475], [9.826, 3.228, 18.627], [10.134, 6.082, 18.527], [0.189, 7.459, 12.397], [1.136, 2.035, 18.773], [-0.396, 0.728, 18.45]]}, "run_times": ["melt and quench of 2 cells with the learned potential PET-MAD, 64 runs (169 atoms): 2,095 to 5,695 s each on 4 vCPUs (AMD EPYC, Intel Xeon).", "r²SCAN relaxation, 127 runs (169 atoms): 546 to 6,864 s each on 16 vCPUs (AMD EPYC, Intel Xeon).", "HSE06 single point, 4 runs (169 atoms): 672 to 1,962 s each on 16 vCPUs (AMD EPYC, Intel Xeon).", "r²SCAN relaxation, with no result as it passed its time limit: 21,604 s on 16 vCPUs (Intel Xeon)."]}